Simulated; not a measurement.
{"material": "amorphous Si₁₆Se₈₄", "family": "chalcogenide glasses", "design": {"Ge": 0, "As": 0, "Sb": 0, "Si": 16, "Ga": 0, "chalcogens": {"Se": 100}}, "nominal_atomic_percent": {"Si": 16, "Se": 84.0}, "method": "A learned potential (a NEP fitted to r²SCAN-D3) cooled 16 melts of about 400 atoms from 1400 K at 0.5 K/ps in LAMMPS. The melts were cooled under 0.1 GPa, which was then released. The densities and neighbours are the potential's, at 300 K, over the 16 that stayed amorphous. The mean coordination counts an atom's neighbours, which lie within 1.18 times the sum of the covalent radii. The neighbours are counted in the same way. The rest are means over small cells, which the potential quenched faster. r²SCAN-D3 in the DFT code relaxed the atoms without spin, in a cell whose volume the potential had set, and HSE06 was run on the result. A gap lies between a cell's highest filled and lowest empty levels at Γ. The gap without tail states leaves about four orbitals per hundred atoms out of each band. The formation energy is from the elements' crystals, with no correction. The quench is many orders of magnitude faster than any real melt's, and the glass has no hydrogen or pores, so a deposited film may be denser or lighter. This composition may crystallise or unmix when it is really melted. In tests r²SCAN-D3 lowered the potential's resting cells by 20 to 75 meV/atom, so the potential's structures are approximate.", "check_against_measurements": {"summary": "This method's density was compared with 44 bulk chalcogenide glasses. It was 5% low on average and 12% low at worst, and a change between any two was off by 4.4% (root mean square). Between like glasses of one series it did no better than keeping the volume of an atom constant. The error follows the composition, for a reason that is unchecked. Ge–As–Se glasses with at most 25% Ge and at least 60% Se were 6 to 10% too light and GeS₂ 12%, while selenides with 33 to 40% Ge were within 2%, glasses with Ga within about 3%, and tellurides 0 to 5% too light. The number density is the same quantity over the known mean mass, so it has the same errors. No deposited film was compared, and nor was any gap, formation energy or coordination number.", "properties": {"density": {"bar": "met", "least_change_taken_as_resolved": "13%"}, "number density": {"bar": "met", "least_change_taken_as_resolved": "13%"}}}, "density_g_per_cm3": {"mean": 3.624, "standard_error": 0.009}, "atoms_per_nm3": {"mean": 30.809, "standard_error": 0.073}, "mean_coordination": {"mean": 2.321, "standard_error": 0.001}, "formation_energy_ev_per_atom": {"mean": -0.147, "standard_error": 0.003}, "r2scan_gap_ev": {"mean": 1.146, "standard_error": 0.233}, "r2scan_gap_without_tail_states_ev": {"mean": 1.827, "standard_error": 0.035}, "hse06_gap_ev": {"mean": 1.675, "standard_error": 0.333}, "hse06_gap_without_tail_states_ev": {"mean": 2.459, "standard_error": 0.048}, "each_glass_density_g_per_cm3": [3.654, 3.626, 3.652, 3.598, 3.595, 3.662, 3.583, 3.657, 3.669, 3.59, 3.565, 3.631, 3.605, 3.625, 3.672, 3.592], "neighbours": {"Si": {"Se": {"number": 4.0, "distance_angstrom": 2.292}}, "Se": {"Si": {"number": 0.762, "distance_angstrom": 2.292}, "Se": {"number": 1.24, "distance_angstrom": 2.369}}}, "small_cells": {"asked": 6, "relaxed": 6, "with_hse06": 6, "whose_relaxation_ended_early": 0, "with_crystalline_order": 0}, "run_times": ["a learned potential's quench at 0.5 K/ps in LAMMPS, 4 melts to a run, 4 runs (400 atoms): 4,218 to 4,241 s each on 4 vCPUs (Intel Xeon).", "a learned potential's quench of 6 small cells in LAMMPS (81 atoms): 211 s on 4 vCPUs (AMD EPYC).", "r²SCAN-D3 relaxation, 6 runs (81 atoms): 183 to 1,040 s each on 16 vCPUs (AMD EPYC, Intel Xeon).", "r²SCAN-D3 single point, 6 runs (81 atoms): 10 to 21 s each on 16 vCPUs (AMD EPYC).", "HSE06 single point, 5 runs (81 atoms): 32 to 56 s each on 16 vCPUs (AMD EPYC).", "HSE06 single point (81 atoms): 367 s on 16 vCPUs (AMD EPYC)."]}